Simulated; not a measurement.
{"fragment": "AlH", "formula": "AlH", "face": "Ni₂Al₃(10-11)", "about": "Part of a network of reactions for the thermal atomic layer deposition of Ni2Al3 on itself. The slab was cut from the crystal at rev-vdW-DF2's lattice (a = 4.023, c = 4.895 Å), and is 8.5 Å thick, with its lowest 56% of atoms held and Al outermost. In rev-vdW-DF2 it had the lowest surface energy of 27 endings of 9 low-index faces that aren't polar, each in its smallest cell, at chemical potentials midway between those of the film's equilibria with its two neighbouring solids. In rev-vdW-DF2's tests of this slab with Cl, CO and an adatom, a finer k-mesh than the energies' moved an energy of adsorption by up to 0.01 eV (0.9%), a wider cell (where the site was the same) by 0.01 eV (0.9%), and more held layers by 0.04 eV (2.9%), where the percentages are of those energies' mean size.", "method": "Plane-wave PAW DFT. rev-vdW-DF2 made the structures and vibrations, from starts that learned potentials proposed, and r²SCAN+rVV10, optB88-vdW and RPBE are single points on those structures. optB88-vdW is close kin to rev-vdW-DF2, so their agreement shows little, and RPBE has no dispersion, so it binds large fragments too weakly. A star marks what is adsorbed. Each fragment is alone in its cell on a clean face, where a film that grows is crowded and rough. Energies are electronic, with no zero-point energy unless they say so. The slab is Al60Ni30, with its lowest 50 atoms held, in a cell of 1.21 nm² by 25 Å, with a dipole correction. Its k-mesh is 2×2 shifted for structures and 3×3 for energies, which are extrapolated from a Gaussian smearing of 0.2 eV. Each energy had a search for lower electronic states. rev-vdW-DF2's also tested for a magnet, and the other methods have spin only where it found one. Free molecules and solids were relaxed in rev-vdW-DF2 too, in cells and meshes of their own, and each method has one cutoff for them and the slab. Atoms count as bonded within 1.22 times the sum of their covalent radii plus 0.1 Å, and hollows of different stacking aren't told apart. Wavenumbers are with the slab held still, so by the reduced mass the stretch of a bond to one of its atoms is too low, by up to about half where that atom is much the lighter.", "search": "The learned potential PET-MAD relaxed 32 starts, which were made by docking it at random sites. It then tried 16 changes to the lowest. Another learned potential relaxed 48 more starts. DFT relaxed 5 of the proposed structures.", "known_errors": ["Against 9 binding energies of H, O and small molecules on Ru, Rh and Ir, derived from measurements, the mean absolute error was 0.33 eV (29% of the mean size) in rev-vdW-DF2, 0.49 (43%) in r²SCAN+rVV10, 0.33 (29%) in optB88-vdW and 0.29 (25%) in RPBE. In rev-vdW-DF2, all of them were too strong. RPBE's error is mostly that of NH₃ and two alkanes, which it binds too weakly or not at all. In rev-vdW-DF2, 7 differences between them of over 0.2 eV (0.61 on average) were 25% off, and 100% had the right sign. So rev-vdW-DF2 missed our pass mark (0.2 eV and 25%, with differences under 50% off and 85% right in sign). Trends between faces are barely tested. No measured case had a halogen, a precursor or a large ligand, or was on Mo or a compound.", "In all 26 whole reactions that were checked against tabulated enthalpies (of metal halides, carbonyls and RuO₄), all four methods put the way from the gaseous precursor to the film too far uphill, by a mean 1.6 to 1.9 eV a molecule (47% to 57% of the mean size). Their spread doesn't show this error, and how it's shared among the steps is unknown.", "A random 75 early fragments were searched again, about three times as hard and from another seed. In rev-vdW-DF2 that found a state over 0.1 eV lower (3% of a mean formation energy) in 6 of them, by at most 0.8 eV. The larger ones among them had had about 50 to 65 starts on PET-MAD, where later ones have 112."], "formation_energy_eV": {"reaction": "Al(solid) + 0.5 H2(g) → AlH*", "rev-vdW-DF2": -0.29, "r²SCAN+rVV10": -0.29, "optB88-vdW": -0.41, "RPBE": -0.24, "range": "0.17 eV, 55% of their mean size (0.12 eV without RPBE)", "signs": "agree"}, "in_rev-vdW-DF2": {"bonded": "Al to 4 Al", "bonds_to_the_slab_Å": {"Al1–Al(s)": [2.6, 2.62, 2.67, 2.67]}, "own_bonds_Å": {"Al1–H2": 1.59}, "bader_charge_e": 0.25, "bader_charges_e": {"Al1": 0.94, "H2": -0.69}, "work_function_eV": {"clean": 3.87, "with_it": 4.29}, "largest_move_of_a_slab_atom_Å": 0.25, "wavenumbers_cm-1": "176 191 276 337 344 1834", "poses_and_their_eV_above_it_on_the_structures_mesh": [["Al to 4 Al", 0.0], ["Al to 4 Al", 0.05], ["Al to 4 Al; H to 1 Al", 0.11], ["Al to 4 Al; H to 1 Al", 0.17]], "structure_Å": "Al1 0.00 0.00 1.87; H2 0.03 0.05 3.46; Al(s) -1.71 1.02 0.09; Al(s) 1.71 -1.02 0.09; Al(s) 1.00 1.67 0.11; Al(s) -0.99 -1.65 0.12"}, "run_times": ["a search for a fragment's poses with the learned potential PET-MAD (92 atoms): 149 s on 16 vCPUs (Intel Xeon).", "relaxations with a learned potential, and not DFT (92 atoms): 3 s on one shared H100.", "rev-vdW-DF2 relaxation of a slab, 6 runs (90 to 92 atoms): 31 to 127 s each on 16 vCPUs (AMD EPYC, Intel Xeon).", "rev-vdW-DF2 single point on a slab, with a search for lower electronic states, 3 runs (90 to 92 atoms): 43 to 650 s each on 16 vCPUs (Intel Xeon).", "r²SCAN+rVV10 single point on a slab, with a search for lower electronic states, 2 runs (90 to 92 atoms): 102 to 135 s each on 16 vCPUs (AMD EPYC).", "optB88-vdW single point on a slab, with a search for lower electronic states, 2 runs (90 to 92 atoms): 32 to 73 s each on 16 vCPUs (AMD EPYC, Intel Xeon).", "RPBE single point on a slab, with a search for lower electronic states, 2 runs (90 to 92 atoms): 42 to 44 s each on 16 vCPUs (AMD EPYC, Intel Xeon).", "rev-vdW-DF2 force constants of an adsorbate by finite differences in the DFT code (92 atoms): 134 s on 16 vCPUs (AMD EPYC)."]}